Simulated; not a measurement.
{"series": "dissociative adsorption, as the site changes (reaction: Si₂H₆(g) → SiH₃* + SiH₃*; crystal: GaAs; face: (001)-β2(2×4); cover of the other sites: none)", "what_changes": "the site", "about": "These values are gathered from the members' own records, and the series may have further members that aren't given here. A pair of members is compared in the methods that have both. The methods disagree on it if two put it in opposite orders, each by more than any stated margin, and it's otherwise too close to tell if one is within that margin. Signs are counted likewise. A percentage is null where the mean size is within the margin. Agreement between methods doesn't show that they're right.", "quantities": [{"quantity": "the barrier from the lowest earlier minimum on the surface to the saddle, in eV", "methods_and_checks": ["Plane-wave PAW DFT on slabs in the DFT code, with no zero-point terms. A learned potential proposed the structures, r²SCAN+rVV10 converged them, and any other method is a single point on those. This sort of step missed our check against measurements. Against 3 measured activation energies of hydrides' and HCl's sticking on Si(001) and Ge(001), with zero-point terms added and the lowest of our mechanisms for each, r²SCAN+rVV10 was off by 0.33 eV on average (98% of their mean size), and too low in each. On the same structures the error was 0.26 eV (77%) in HSE06-D3(BJ), 0.21 eV (62%) in rev-vdW-DF2, 0.19 eV (57%) in RPBE. An apparent activation energy of sticking is only a rough measure of the saddle's energy from the gas. RPBE has no dispersion term, so can put a state that dispersion binds, as it does a large adsorbed molecule, far too high. The methods' agreement is therefore also counted without it."], "members": [{"member": "at a threefold atom at the trench's edge and the dimer atom that it bears (bare Ga and bare As)", "r²SCAN+rVV10": 1.48, "HSE06-D3(BJ)": 1.47, "rev-vdW-DF2": 1.46, "RPBE": 1.31, "ωB97M-V": 1.69}, {"member": "at the two atoms of one dimer (bare As and bare As)", "note": "Its own record lists a doubt. ", "r²SCAN+rVV10": 2.1, "HSE06-D3(BJ)": 2.15, "rev-vdW-DF2": 1.91, "RPBE": 1.8}], "agreement": {"margin": 0.03, "all methods but RPBE": {"on_each_member's_sign": {"agree": 2, "disagree": 0}, "on_each_pair's_order": {"agree": 1, "disagree": 0}}, "all methods": {"on_each_member's_sign": {"agree": 2, "disagree": 0}, "on_each_pair's_order": {"agree": 1, "disagree": 0}}, "HSE06-D3(BJ) against r²SCAN+rVV10": {"on_each_member's_sign": {"agree": 2, "disagree": 0}, "on_each_pair's_order": {"agree": 1, "disagree": 0}, "mean_difference": 0.02, "mean_absolute_difference_as_percent_of_the_mean_size": 1.7, "mean_absolute_difference_in_changes_between_members_as_percent_of_their_mean_size": 9.7}, "rev-vdW-DF2 against r²SCAN+rVV10": {"on_each_member's_sign": {"agree": 2, "disagree": 0}, "on_each_pair's_order": {"agree": 1, "disagree": 0}, "mean_difference": -0.105, "mean_absolute_difference_as_percent_of_the_mean_size": 5.9, "mean_absolute_difference_in_changes_between_members_as_percent_of_their_mean_size": 27.4}, "RPBE against r²SCAN+rVV10": {"on_each_member's_sign": {"agree": 2, "disagree": 0}, "on_each_pair's_order": {"agree": 1, "disagree": 0}, "mean_difference": -0.235, "mean_absolute_difference_as_percent_of_the_mean_size": 13.1, "mean_absolute_difference_in_changes_between_members_as_percent_of_their_mean_size": 21.0}}}, {"quantity": "the largest rise on the whole way from the reactants to the products, any desorption included, in eV", "methods_and_checks": ["Plane-wave PAW DFT on slabs in the DFT code, with no zero-point terms. A learned potential proposed the structures, r²SCAN+rVV10 converged them, and any other method is a single point on those. This sort of step missed our check against measurements. Against 3 measured activation energies of hydrides' and HCl's sticking on Si(001) and Ge(001), with zero-point terms added and the lowest of our mechanisms for each, r²SCAN+rVV10 was off by 0.33 eV on average (98% of their mean size), and too low in each. On the same structures the error was 0.26 eV (77%) in HSE06-D3(BJ), 0.21 eV (62%) in rev-vdW-DF2, 0.19 eV (57%) in RPBE. An apparent activation energy of sticking is only a rough measure of the saddle's energy from the gas. RPBE has no dispersion term, so can put a state that dispersion binds, as it does a large adsorbed molecule, far too high. The methods' agreement is therefore also counted without it."], "members": [{"member": "at a threefold atom at the trench's edge and the dimer atom that it bears (bare Ga and bare As)", "r²SCAN+rVV10": 1.48, "HSE06-D3(BJ)": 1.47, "rev-vdW-DF2": 1.46, "RPBE": 1.57, "ωB97M-V": 1.69}, {"member": "at the two atoms of one dimer (bare As and bare As)", "note": "Its own record lists a doubt. ", "r²SCAN+rVV10": 2.1, "HSE06-D3(BJ)": 2.15, "rev-vdW-DF2": 1.91, "RPBE": 2.05}], "agreement": {"margin": 0.03, "all methods but RPBE": {"on_each_member's_sign": {"agree": 2, "disagree": 0}, "on_each_pair's_order": {"agree": 1, "disagree": 0}}, "all methods": {"on_each_member's_sign": {"agree": 2, "disagree": 0}, "on_each_pair's_order": {"agree": 1, "disagree": 0}}, "HSE06-D3(BJ) against r²SCAN+rVV10": {"on_each_member's_sign": {"agree": 2, "disagree": 0}, "on_each_pair's_order": {"agree": 1, "disagree": 0}, "mean_difference": 0.02, "mean_absolute_difference_as_percent_of_the_mean_size": 1.7, "mean_absolute_difference_in_changes_between_members_as_percent_of_their_mean_size": 9.7}, "rev-vdW-DF2 against r²SCAN+rVV10": {"on_each_member's_sign": {"agree": 2, "disagree": 0}, "on_each_pair's_order": {"agree": 1, "disagree": 0}, "mean_difference": -0.105, "mean_absolute_difference_as_percent_of_the_mean_size": 5.9, "mean_absolute_difference_in_changes_between_members_as_percent_of_their_mean_size": 27.4}, "RPBE against r²SCAN+rVV10": {"on_each_member's_sign": {"agree": 2, "disagree": 0}, "on_each_pair's_order": {"agree": 1, "disagree": 0}, "mean_difference": 0.02, "mean_absolute_difference_as_percent_of_the_mean_size": 3.9, "mean_absolute_difference_in_changes_between_members_as_percent_of_their_mean_size": 22.6}}}, {"quantity": "the saddle's energy from the gas, in eV", "methods_and_checks": ["Plane-wave PAW DFT on slabs in the DFT code, with no zero-point terms. A learned potential proposed the structures, r²SCAN+rVV10 converged them, and any other method is a single point on those. This sort of step missed our check against measurements. Against 3 measured activation energies of hydrides' and HCl's sticking on Si(001) and Ge(001), with zero-point terms added and the lowest of our mechanisms for each, r²SCAN+rVV10 was off by 0.33 eV on average (98% of their mean size), and too low in each. On the same structures the error was 0.26 eV (77%) in HSE06-D3(BJ), 0.21 eV (62%) in rev-vdW-DF2, 0.19 eV (57%) in RPBE. An apparent activation energy of sticking is only a rough measure of the saddle's energy from the gas. RPBE has no dispersion term, so can put a state that dispersion binds, as it does a large adsorbed molecule, far too high. The methods' agreement is therefore also counted without it."], "members": [{"member": "at a threefold atom at the trench's edge and the dimer atom that it bears (bare Ga and bare As)", "r²SCAN+rVV10": 0.89, "HSE06-D3(BJ)": 0.65, "rev-vdW-DF2": 0.96, "RPBE": 1.57, "ωB97M-V": 1.02}, {"member": "at the two atoms of one dimer (bare As and bare As)", "note": "Its own record lists a doubt. ", "r²SCAN+rVV10": 1.59, "HSE06-D3(BJ)": 1.42, "rev-vdW-DF2": 1.46, "RPBE": 2.05}], "agreement": {"margin": 0.03, "all methods but RPBE": {"on_each_member's_sign": {"agree": 2, "disagree": 0}, "on_each_pair's_order": {"agree": 1, "disagree": 0}}, "all methods": {"on_each_member's_sign": {"agree": 2, "disagree": 0}, "on_each_pair's_order": {"agree": 1, "disagree": 0}}, "HSE06-D3(BJ) against r²SCAN+rVV10": {"on_each_member's_sign": {"agree": 2, "disagree": 0}, "on_each_pair's_order": {"agree": 1, "disagree": 0}, "mean_difference": -0.205, "mean_absolute_difference_as_percent_of_the_mean_size": 16.5, "mean_absolute_difference_in_changes_between_members_as_percent_of_their_mean_size": 10.0}, "rev-vdW-DF2 against r²SCAN+rVV10": {"on_each_member's_sign": {"agree": 2, "disagree": 0}, "on_each_pair's_order": {"agree": 1, "disagree": 0}, "mean_difference": -0.03, "mean_absolute_difference_as_percent_of_the_mean_size": 8.1, "mean_absolute_difference_in_changes_between_members_as_percent_of_their_mean_size": 28.6}, "RPBE against r²SCAN+rVV10": {"on_each_member's_sign": {"agree": 2, "disagree": 0}, "on_each_pair's_order": {"agree": 1, "disagree": 0}, "mean_difference": 0.57, "mean_absolute_difference_as_percent_of_the_mean_size": 46.0, "mean_absolute_difference_in_changes_between_members_as_percent_of_their_mean_size": 31.4}}}, {"quantity": "the adsorption energy, in eV", "methods_and_checks": ["Plane-wave PAW DFT on slabs in the DFT code, with no zero-point terms. A learned potential proposed the structures, r²SCAN+rVV10 converged them, and any other method is a single point on those. This sort of step missed our check against measurements. Against 3 measured activation energies of hydrides' and HCl's sticking on Si(001) and Ge(001), with zero-point terms added and the lowest of our mechanisms for each, r²SCAN+rVV10 was off by 0.33 eV on average (98% of their mean size), and too low in each. On the same structures the error was 0.26 eV (77%) in HSE06-D3(BJ), 0.21 eV (62%) in rev-vdW-DF2, 0.19 eV (57%) in RPBE. An apparent activation energy of sticking is only a rough measure of the saddle's energy from the gas. RPBE has no dispersion term, so can put a state that dispersion binds, as it does a large adsorbed molecule, far too high. The methods' agreement is therefore also counted without it."], "members": [{"member": "at a threefold atom at the trench's edge and the dimer atom that it bears (bare Ga and bare As)", "r²SCAN+rVV10": -0.59, "HSE06-D3(BJ)": -0.82, "rev-vdW-DF2": -0.5, "RPBE": 0.26, "ωB97M-V": -0.67}, {"member": "at the two atoms of one dimer (bare As and bare As)", "note": "Its own record lists a doubt. ", "r²SCAN+rVV10": -0.51, "HSE06-D3(BJ)": -0.74, "rev-vdW-DF2": -0.45, "RPBE": 0.25}], "agreement": {"margin": 0.03, "all methods but RPBE": {"on_each_member's_sign": {"agree": 2, "disagree": 0}, "on_each_pair's_order": {"agree": 1, "disagree": 0}}, "all methods": {"on_each_member's_sign": {"agree": 0, "disagree": 2}, "on_each_pair's_order": {"agree": 0, "disagree": 0, "too_close_to_tell": 1}}, "HSE06-D3(BJ) against r²SCAN+rVV10": {"on_each_member's_sign": {"agree": 2, "disagree": 0}, "on_each_pair's_order": {"agree": 1, "disagree": 0}, "mean_difference": -0.23, "mean_absolute_difference_as_percent_of_the_mean_size": 41.8, "mean_absolute_difference_in_changes_between_members_as_percent_of_their_mean_size": 0.0}, "rev-vdW-DF2 against r²SCAN+rVV10": {"on_each_member's_sign": {"agree": 2, "disagree": 0}, "on_each_pair's_order": {"agree": 1, "disagree": 0}, "mean_difference": 0.075, "mean_absolute_difference_as_percent_of_the_mean_size": 13.6, "mean_absolute_difference_in_changes_between_members_as_percent_of_their_mean_size": 37.5}, "RPBE against r²SCAN+rVV10": {"on_each_member's_sign": {"agree": 0, "disagree": 2}, "on_each_pair's_order": {"agree": 0, "disagree": 0, "too_close_to_tell": 1}, "mean_difference": 0.805, "mean_absolute_difference_as_percent_of_the_mean_size": 146.4, "mean_absolute_difference_in_changes_between_members_as_percent_of_their_mean_size": 112.5}}}, {"quantity": "the reaction energy, in eV", "methods_and_checks": ["Plane-wave PAW DFT on slabs in the DFT code, with no zero-point terms. A learned potential proposed the structures, r²SCAN+rVV10 converged them, and any other method is a single point on those. This sort of step missed our check against measurements. Against 3 measured activation energies of hydrides' and HCl's sticking on Si(001) and Ge(001), with zero-point terms added and the lowest of our mechanisms for each, r²SCAN+rVV10 was off by 0.33 eV on average (98% of their mean size), and too low in each. On the same structures the error was 0.26 eV (77%) in HSE06-D3(BJ), 0.21 eV (62%) in rev-vdW-DF2, 0.19 eV (57%) in RPBE. An apparent activation energy of sticking is only a rough measure of the saddle's energy from the gas. RPBE has no dispersion term, so can put a state that dispersion binds, as it does a large adsorbed molecule, far too high. The methods' agreement is therefore also counted without it."], "members": [{"member": "at a threefold atom at the trench's edge and the dimer atom that it bears (bare Ga and bare As)", "r²SCAN+rVV10": -1.12, "HSE06-D3(BJ)": -1.4, "rev-vdW-DF2": -0.93, "RPBE": -0.29, "ωB97M-V": -1.26}, {"member": "at the two atoms of one dimer (bare As and bare As)", "note": "Its own record lists a doubt. ", "r²SCAN+rVV10": -0.46, "HSE06-D3(BJ)": -0.74, "rev-vdW-DF2": -0.26, "RPBE": 0.55}], "agreement": {"margin": 0.03, "all methods but RPBE": {"on_each_member's_sign": {"agree": 2, "disagree": 0}, "on_each_pair's_order": {"agree": 1, "disagree": 0}}, "all methods": {"on_each_member's_sign": {"agree": 1, "disagree": 1}, "on_each_pair's_order": {"agree": 1, "disagree": 0}}, "HSE06-D3(BJ) against r²SCAN+rVV10": {"on_each_member's_sign": {"agree": 2, "disagree": 0}, "on_each_pair's_order": {"agree": 1, "disagree": 0}, "mean_difference": -0.28, "mean_absolute_difference_as_percent_of_the_mean_size": 35.4, "mean_absolute_difference_in_changes_between_members_as_percent_of_their_mean_size": 0.0}, "rev-vdW-DF2 against r²SCAN+rVV10": {"on_each_member's_sign": {"agree": 2, "disagree": 0}, "on_each_pair's_order": {"agree": 1, "disagree": 0}, "mean_difference": 0.195, "mean_absolute_difference_as_percent_of_the_mean_size": 24.7, "mean_absolute_difference_in_changes_between_members_as_percent_of_their_mean_size": 1.5}, "RPBE against r²SCAN+rVV10": {"on_each_member's_sign": {"agree": 1, "disagree": 1}, "on_each_pair's_order": {"agree": 1, "disagree": 0}, "mean_difference": 0.92, "mean_absolute_difference_as_percent_of_the_mean_size": 116.5, "mean_absolute_difference_in_changes_between_members_as_percent_of_their_mean_size": 27.3}}}]}